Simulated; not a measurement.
{"formula": "Cm2Cu2I", "space_group": "P-6m2", "property": "relaxed structure and formation energy", "method": {"name": "r²SCAN+rVV10", "program": "dft", "known_error": "On compounds of Pa to Cm in our tests, with or without rVV10, it missed over 50 measured formation enthalpies by 0.07 to 0.08 eV per atom and 147 volumes by 2.2% on average."}, "notes": ["DFT took every step of the relaxation. No distortion of lower symmetry was looked for, except any that an order of spins or orbitals brings, so the crystal may be unstable against one.", "The values with spin–orbit coupling rest on a further run, with no atom moved and the spins started along c. All the others leave it out. With Pa to Cm we haven't tested the coupling's effect on the formation energy against measurement, and it can differ much between functionals and between programs.", "The hull is built from a list of measured and predicted phases of these elements, in the same method. Most of those were relaxed by a learned potential and then loosely by DFT, which in a few left the potential's cell as it was.", "In our tests the cohesive energies of 22 transition metals missed by 0.4 eV per atom on average, and a compound carries its elements' errors in proportion.", "In our tests the cohesive energies of Th to Cm missed by up to 1 eV per atom.", "The density takes Cm's mass number as 247.", "The states at the Fermi level are averaged over about 0.1 eV.", "A label such as Cu1 counts that element's sites, in the structure's order.", "Nearly all the compounds of Cm from which the hull is built are copies of like elements' compounds, so a missing competing phase is likelier than usual.", "Curium has no stable isotope, so this crystal is radioactive."], "caution": "Some of these results are doubtful; see the notes after them.", "values": {"formation_energy_eV_per_atom": -0.568, "energy_above_hull_meV_per_atom": 0, "cohesive_energy_eV_per_atom": 4.17, "band_gap_eV": 0.0, "states_at_fermi_level_per_eV_per_atom": 0.44, "unenhanced_sommerfeld_coefficient_mJ_per_K2_per_mol_of_atoms": 1.04, "density_g_per_cm3": 9.98, "volume_Å3_per_atom": 24.89, "magnetic_order": "antiferromagnetic", "kind_of_order_is_decided_in_this_method": true, "net_moment_μB_per_formula_unit": 0.0, "formation_energy_with_spin_orbit_eV_per_atom": -0.546, "band_gap_with_spin_orbit_eV": 0.0, "states_at_fermi_level_with_spin_orbit_per_eV_per_atom": 0.46, "dimensions_of_bonding": 3, "is_polar": false, "nearest_neighbours_Å": {"Cu–Cu": 2.39, "Cm–Cu": 2.95, "Cm–I": 3.43}, "neighbours": {"Cm": "6 Cu at 2.95 Å and 3 I at 3.43 Å", "Cu1": "3 Cu at 2.39 Å and 6 Cm at 2.95 Å", "Cu2": "3 Cu at 2.39 Å and 6 Cm at 2.95 Å", "I": "6 Cm at 3.43 Å [ICm₆ trigonal prism]"}, "shortest_distances_of_other_pairs_Å": {"Cm–Cm": 3.45}, "lowest_mixture_of_other_formulas": [{"formula": "CmCu", "space_group": "Pm-3m", "share_of_atoms": 0.4, "formation_energy_eV_per_atom": -0.139, "structure_is_by_analogy": true}, {"formula": "CmCu2", "space_group": "Imma", "share_of_atoms": 0.3, "formation_energy_eV_per_atom": -0.172, "structure_is_by_analogy": true}, {"formula": "CmI2", "space_group": "R3m", "share_of_atoms": 0.3, "formation_energy_eV_per_atom": -1.419, "structure_is_by_analogy": true}], "energy_above_that_mixture_meV_per_atom": -35}, "structure": {"cell": {"a": 4.143, "c": 8.374}, "sites": [["Cm", "2g", 0, 0, 0.2061], ["Cu", "1c", "1/3", "2/3", 0], ["Cu", "1e", "2/3", "1/3", 0], ["I", "1d", "1/3", "2/3", 0.5]], "relaxed_in": "r²SCAN+rVV10", "before_relaxation": {"source": "a calculated one, made by putting other elements into a structure from the Materials Project or the Crystallography Open Database, with its cell estimated from like compounds, by learned potentials and a fit to DFT's volumes", "space_group": "P-6m2", "cell": {"a": 4.173, "c": 8.35}, "sites": [["Cm", "2g", 0, 0, 0.2094], ["Cu", "1c", "1/3", "2/3", 0], ["Cu", "1e", "2/3", "1/3", 0], ["I", "1d", "1/3", "2/3", 0.5]]}}, "notes_on_the_results": {"notes": ["Through its 3 I, Cm shares a face with 1 Cm, and corners with 12 Cm (Cm–I–Cm 74 to 139°). That count leaves out Cu.", "The formation energy is relative to antiferromagnetic distorted double hcp Cm, fcc Cu and solid I₂.", "Another structure of this formula, one built by analogy with a form of La₂Cu₂I, in space group P6_3/mmc, lies 2 meV per atom above the crystal, which counts as a tie, and has nearly the same volume.", "The relaxed crystal is itself among the listed phases, one built by analogy with a form of La₂Cu₂I.", "A non-collinear magnetic order, of which none was calculated, is likely to be lower.", "r²SCAN+rVV10 can choose the wrong magnetic order in a metal."]}, "run_times": {"relaxation_and_ground_state": ["r²SCAN+rVV10 single point, 9 runs (spin-polarised): from 56 s (5 atoms, 486 k-points, light settings) to 3.0 min (10 atoms, 243 k-points, light settings) on 4 vCPUs (Intel Xeon), summing to 15 min.", "r²SCAN+rVV10 single point, 6 runs (10 atoms, spin-polarised): from 20 s (300 k-points, light settings) to 90 s (250 k-points, light settings) on 16 vCPUs, summing to 5.2 min.", "r²SCAN+rVV10 relaxation, 3 runs (spin-polarised): from 65 s (5 atoms, 864 k-points, 6 steps) to 3.3 min (10 atoms, 168 k-points, 5 steps) on 16 vCPUs, summing to 6.2 min.", "r²SCAN+rVV10 single point with band energies (10 atoms, 360 k-points, bands at 186 k-points, spin-polarised): 2.9 min on 16 vCPUs (Intel Xeon).", "r²SCAN+rVV10 single point with density of states (10 atoms, 72 k-points, 576-point k-mesh for the density of states, spin-polarised): 49 s on 16 vCPUs (Intel Xeon).", "r²SCAN+rVV10+SOC single point with density of states (10 atoms, 72 k-points, 576-point k-mesh for the density of states): 8.4 min on 16 vCPUs (Intel Xeon).", "Together these used 7.3 vCPU-hours."]}}